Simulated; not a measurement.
{"material": "Pb(111) on RuB₂(110) (ruthenium diboride structure)", "family": "metal films on borides", "design": {"metal": "Pb(111)", "substrate": "RuB2(110)"}, "interface": "Pb(111) on RuB₂(110) (ruthenium diboride structure)", "metal_structure": "fcc", "model": "A clean film on a clean face, at 0 K. It is strained to a common cell with at least six of its atoms to a layer, and never to a smaller one or a multiple of that, even where the two lattices match, so it usually meets the face at many different sites. The work of adhesion is the work to part them, or twice the metal's surface energy if that is less. The contact angle follows from it by the Young–Dupré equation.", "method": "r²SCAN+rVV10 with PAW at 450 eV, in the DFT code. The learned potential PET-MAD searched for the face's reconstruction and the film's placing, and DFT relaxed the lowest that it found, with the ceramic's lower half held and the film's outer layers rigid. There is no dipole correction. Each material's crystal and surface energy, and an insulator's band edges, were calculated once beforehand, and aren't among this design's timed runs.", "check_against_measurements": {"summary": "The work of adhesion was compared with published wetting, mostly read at second hand (Samsonov 1973, Passerone 2006 and 2007, and others). Nearly all is of liquid drops, whose works were divided by 0.78, the median ratio of the liquids' measured tensions to the calculated surface energies. On 18 pairs, changes were 1.21 J/m² off, against 1.36 for predicting none. All 18 were calculated to wet fully, though 13 were measured at over 90°, perhaps on oxidised faces. Each value is then twice the metal's surface energy, whatever the substrate. With one disputed pair, Cu on TiB₂, the method is no better than predicting no change. The height is unchecked. Those pairs are all on TiB₂, ZrB₂ and HfB₂, so the other borides are unchecked, as are films of Sb, Bi and compounds.", "properties": {"work of adhesion": {"bar": "missed, with an error in a change of 1.21 J/m² where at most 0.45 was allowed, and 55% of signs right where 80% were needed", "least_change_taken_as_resolved": "1.3 J/m²"}}}, "work_of_adhesion_J_per_m2": 0.93, "work_to_part_J_per_m2": 1.55, "work_to_part_before_sides_relax_J_per_m2": 1.76, "work_to_part_by_PET_MAD_J_per_m2": 1.23, "given_back_as_sides_relax_J_per_m2": {"film": 0.16, "ceramic": 0.05}, "contact_angle_degrees": 0, "metal_surface_energy_J_per_m2": 0.47, "ceramic_surface_energy_mean_of_both_faces_J_per_m2": 2.53, "first_layer_above_highest_ceramic_atom_angstrom": 2.26, "first_layer_to_nearest_ceramic_atom": {"Pb–B": {"least_angstrom": 2.56, "mean_angstrom": 2.81, "film_atoms": 10, "film_atoms_near_the_least": 8, "near_means_within_angstrom": 0.35}, "Pb–Ru": {"least_angstrom": 2.85, "mean_angstrom": 2.97, "film_atoms": 10, "film_atoms_near_the_least": 9, "near_means_within_angstrom": 0.35}}, "in_the_top_angstrom_of_a_cell_of_the_bare_face": "4 B and 2 Ru", "area_angstrom2": 109.9, "film_principal_strains": [0.069, -0.0327], "angle_as_laid_between_film_shortest_in_plane_bond_and_face_shortest_repeat_degrees": 8.5, "k_mesh": [4, 2, 1], "crystals": ["RuB₂ is indexed in Pmmn, with a = 2.862 Å, b = 4.634 Å, c = 4.035 Å, as DFT relaxed it. It started from the Crystallography Open Database's entry 1510818, which PET-MAD relaxed first."], "structure_relaxed_by_PET_MAD": {"cell_angstrom": [[-5.447, 4.035, 0.0], [-10.894, -12.104, 0.0], [0.0, 0.0, 30.152]], "elements": ["B", "B", "B", "B", "B", "B", "B", "B", "B", "B", "Ru", "Ru", "Ru", "Ru", "Ru", "Ru", "Ru", "Ru", "Ru", "Ru", "B", "B", "B", "B", "B", "B", "B", "B", "B", "B", "B", "B", "B", "B", "B", "B", "B", "B", "B", "B", "Ru", "Ru", "Ru", "Ru", "Ru", "Ru", "Ru", "Ru", "Ru", "Ru", "B", "B", "B", "B", "B", "B", "B", "B", "B", "B", "B", "B", "B", "B", "B", "B", "B", "B", "B", "B", "Ru", "Ru", "Ru", "Ru", "Ru", "Ru", "Ru", "Ru", "Ru", "Ru", "B", "B", "B", "B", "B", "B", "B", "B", "B", "B", "B", "B", "B", "B", "B", "B", "B", "B", "B", "B", "Ru", "Ru", "Ru", "Ru", "Ru", "Ru", "Ru", "Ru", "Ru", "Ru", "B", "B", "B", "B", "B", "B", "B", "B", "B", "B", "Pb", "Pb", "Pb", "Pb", "Pb", "Pb", "Pb", "Pb", "Pb", "Pb", "Pb", "Pb", "Pb", "Pb", "Pb", "Pb", "Pb", "Pb", "Pb", "Pb", "Pb", "Pb", "Pb", "Pb", "Pb", "Pb", "Pb", "Pb", "Pb", "Pb", "Pb", "Pb", "Pb", "Pb", "Pb", "Pb", "Pb", "Pb", "Pb", "Pb"], "positions_angstrom": [[-12.566, -6.628, 5.5], [-7.119, -2.593, 5.5], [-7.119, -6.628, 5.5], [-12.566, -10.663, 5.5], [-7.119, 1.442, 5.5], [-9.843, -9.51, 5.5], [-9.843, -1.441, 5.5], [-9.843, -5.475, 5.5], [-4.396, 2.594, 5.5], [-4.396, -1.441, 5.5], [-7.941, -8.683, 5.904], [-7.941, -0.614, 5.904], [-7.941, -4.648, 5.904], [-13.388, -8.683, 5.904], [-2.494, -0.614, 5.904], [-10.665, -11.49, 5.906], [-10.665, -3.42, 5.906], [-10.665, -7.455, 5.906], [-5.218, 0.614, 5.906], [-5.218, -3.42, 5.906], [-11.436, -5.476, 6.182], [-5.989, -1.441, 6.182], [-5.989, -5.476, 6.182], [-11.436, -9.51, 6.182], [-5.989, 2.594, 6.182], [-14.16, -6.627, 6.18], [-8.714, -2.593, 6.18], [-8.714, -6.627, 6.18], [-3.267, 1.442, 6.18], [-3.267, -2.593, 6.18], [-11.058, -6.604, 7.791], [-5.612, -2.57, 7.791], [-11.058, -2.57, 7.791], [-11.058, -10.639, 7.791], [-5.612, 1.465, 7.791], [-13.782, -5.5, 7.791], [-8.335, -1.465, 7.791], [-8.335, -5.5, 7.791], [-13.782, -9.535, 7.791], [-2.888, -1.465, 7.791], [-11.826, -4.644, 8.297], [-6.379, -0.609, 8.297], [-6.379, -4.644, 8.297], [-11.826, -8.679, 8.297], [-0.932, -0.609, 8.297], [-14.548, -7.46, 8.296], [-9.101, -3.425, 8.296], [-9.101, -7.46, 8.296], [-3.655, 0.609, 8.296], [-3.655, -3.425, 8.296], [-9.877, -9.532, 8.753], [-9.877, -1.463, 8.753], [-9.877, -5.498, 8.753], [-4.43, 2.572, 8.753], [-4.43, -1.463, 8.753], [-12.6, -6.607, 8.753], [-7.154, -2.572, 8.753], [-7.154, -6.607, 8.753], [-12.6, -10.642, 8.753], [-7.154, 1.463, 8.753], [-14.988, -6.606, 10.231], [-9.547, -2.573, 10.233], [-9.545, -6.607, 10.231], [-4.094, 1.464, 10.231], [-4.096, -2.572, 10.23], [-12.264, -5.5, 10.233], [-6.819, -1.466, 10.229], [-6.818, -5.5, 10.231], [-12.266, -9.535, 10.233], [-1.369, -1.467, 10.23], [-10.315, -8.685, 10.699], [-4.872, -4.65, 10.691], [-10.316, -4.649, 10.7], [-4.865, 3.417, 10.697], [-4.868, -0.616, 10.689], [-13.043, -7.459, 10.691], [-7.6, -3.422, 10.693], [-7.596, -7.459, 10.692], [-2.15, 0.611, 10.688], [-7.594, 0.611, 10.688], [-13.816, -5.504, 11.198], [-8.371, -1.469, 11.189], [-8.37, -5.504, 11.19], [-13.815, -9.537, 11.201], [-2.921, -1.47, 11.187], [-11.092, -6.608, 11.198], [-5.649, -2.568, 11.19], [-11.094, -2.573, 11.203], [-11.089, -10.642, 11.19], [-5.643, 1.462, 11.192], [-13.459, -6.626, 12.738], [-8.015, -2.582, 12.759], [-8.014, -6.616, 12.726], [-2.559, 1.433, 12.758], [-2.557, -2.598, 12.762], [-10.732, -9.529, 12.748], [-5.284, -5.486, 12.759], [-10.736, -5.489, 12.75], [-5.277, 2.575, 12.756], [-5.281, -1.443, 12.762], [-8.782, -8.689, 13.161], [-8.788, -0.608, 13.124], [-8.786, -4.652, 13.149], [-14.226, -8.701, 13.162], [-3.332, -0.626, 13.13], [-11.53, -7.464, 13.139], [-6.066, -3.41, 13.122], [-11.536, -3.413, 13.153], [-11.517, -11.505, 13.117], [-6.064, 0.611, 13.137], [-12.313, -5.471, 13.477], [-6.876, -1.434, 13.484], [-6.868, -5.454, 13.464], [-12.314, -9.522, 13.485], [-1.423, -1.444, 13.476], [-15.046, -6.636, 13.48], [-9.597, -2.588, 13.515], [-9.599, -6.636, 13.477], [-4.149, 1.424, 13.487], [-4.153, -2.604, 13.478], [-8.828, -0.91, 16.002], [-6.073, -2.813, 16.009], [-7.48, -6.04, 15.848], [-10.114, -3.966, 15.825], [-10.313, -7.942, 15.853], [-10.714, -11.592, 15.921], [-13.118, -5.913, 15.874], [-13.563, -9.606, 15.995], [-3.112, -1.097, 16.011], [-5.847, 0.913, 16.028], [-8.163, 0.826, 18.938], [-5.403, -1.138, 18.958], [-5.846, -4.892, 18.812], [-8.567, -2.9, 18.924], [-9.436, -6.287, 18.944], [-9.853, -9.972, 18.956], [-12.157, -4.269, 18.862], [-12.588, -7.971, 18.907], [-13.04, -11.678, 18.946], [-15.751, -9.622, 18.951], [-1.646, -1.612, 21.792], [-4.37, 0.406, 21.792], [-4.914, -3.226, 21.792], [-7.638, -1.208, 21.792], [-8.182, -4.84, 21.792], [-8.727, -8.471, 21.792], [-10.906, -2.822, 21.792], [-11.45, -6.454, 21.792], [-11.995, -10.085, 21.792], [-14.718, -8.067, 21.792], [-9.635, -1.074, 24.652], [-6.911, -3.091, 24.652], [-7.456, -6.722, 24.652], [-10.18, -4.705, 24.652], [-10.724, -8.336, 24.652], [-11.269, -11.968, 24.652], [-13.448, -6.319, 24.652], [-13.992, -9.95, 24.652], [-3.643, -1.477, 24.652], [-6.367, 0.54, 24.652]]}, "structure_relaxed_by_DFT": {"cell_angstrom": [[-5.447, 4.035, 0.0], [-10.894, -12.104, 0.0], [0.0, 0.0, 30.152]], "elements": ["B", "B", "B", "B", "B", "B", "B", "B", "B", "B", "Ru", "Ru", "Ru", "Ru", "Ru", "Ru", "Ru", "Ru", "Ru", "Ru", "B", "B", "B", "B", "B", "B", "B", "B", "B", "B", "B", "B", "B", "B", "B", "B", "B", "B", "B", "B", "Ru", "Ru", "Ru", "Ru", "Ru", "Ru", "Ru", "Ru", "Ru", "Ru", "B", "B", "B", "B", "B", "B", "B", "B", "B", "B", "B", "B", "B", "B", "B", "B", "B", "B", "B", "B", "Ru", "Ru", "Ru", "Ru", "Ru", "Ru", "Ru", "Ru", "Ru", "Ru", "B", "B", "B", "B", "B", "B", "B", "B", "B", "B", "B", "B", "B", "B", "B", "B", "B", "B", "B", "B", "Ru", "Ru", "Ru", "Ru", "Ru", "Ru", "Ru", "Ru", "Ru", "Ru", "B", "B", "B", "B", "B", "B", "B", "B", "B", "B", "Pb", "Pb", "Pb", "Pb", "Pb", "Pb", "Pb", "Pb", "Pb", "Pb", "Pb", "Pb", "Pb", "Pb", "Pb", "Pb", "Pb", "Pb", "Pb", "Pb", "Pb", "Pb", "Pb", "Pb", "Pb", "Pb", "Pb", "Pb", "Pb", "Pb", "Pb", "Pb", "Pb", "Pb", "Pb", "Pb", "Pb", "Pb", "Pb", "Pb"], "positions_angstrom": [[-12.566, -6.628, 5.5], [-7.119, -2.593, 5.5], [-7.119, -6.628, 5.5], [-12.566, -10.663, 5.5], [-7.119, 1.442, 5.5], [-9.843, -9.51, 5.5], [-9.843, -1.441, 5.5], [-9.843, -5.475, 5.5], [-4.396, 2.594, 5.5], [-4.396, -1.441, 5.5], [-7.941, -8.683, 5.904], [-7.941, -0.614, 5.904], [-7.941, -4.648, 5.904], [-13.388, -8.683, 5.904], [-2.494, -0.614, 5.904], [-10.665, -11.49, 5.906], [-10.665, -3.42, 5.906], [-10.665, -7.455, 5.906], [-5.218, 0.614, 5.906], [-5.218, -3.42, 5.906], [-11.436, -5.476, 6.182], [-5.989, -1.441, 6.182], [-5.989, -5.476, 6.182], [-11.436, -9.51, 6.182], [-5.989, 2.594, 6.182], [-14.16, -6.627, 6.18], [-8.714, -2.593, 6.18], [-8.714, -6.627, 6.18], [-3.267, 1.442, 6.18], [-3.267, -2.593, 6.18], [-11.058, -6.604, 7.791], [-5.612, -2.57, 7.791], [-11.058, -2.57, 7.791], [-11.058, -10.639, 7.791], [-5.612, 1.465, 7.791], [-13.782, -5.5, 7.791], [-8.335, -1.465, 7.791], [-8.335, -5.5, 7.791], [-13.782, -9.535, 7.791], [-2.888, -1.465, 7.791], [-11.826, -4.644, 8.297], [-6.379, -0.609, 8.297], [-6.379, -4.644, 8.297], [-11.826, -8.679, 8.297], [-0.932, -0.609, 8.297], [-14.548, -7.46, 8.296], [-9.101, -3.425, 8.296], [-9.101, -7.46, 8.296], [-3.655, 0.609, 8.296], [-3.655, -3.425, 8.296], [-9.877, -9.532, 8.753], [-9.877, -1.463, 8.753], [-9.877, -5.498, 8.753], [-4.43, 2.572, 8.753], [-4.43, -1.463, 8.753], [-12.6, -6.607, 8.753], [-7.154, -2.572, 8.753], [-7.154, -6.607, 8.753], [-12.6, -10.642, 8.753], [-7.154, 1.463, 8.753], [-14.981, -6.6, 10.229], [-9.546, -2.568, 10.236], [-9.541, -6.601, 10.232], [-4.089, 1.468, 10.228], [-4.093, -2.569, 10.23], [-12.262, -5.51, 10.231], [-6.817, -1.473, 10.23], [-6.813, -5.509, 10.233], [-12.261, -9.542, 10.229], [-1.366, -1.472, 10.228], [-10.317, -8.678, 10.7], [-4.876, -4.645, 10.705], [-10.325, -4.644, 10.708], [-4.868, 3.427, 10.698], [-4.871, -0.606, 10.696], [-13.04, -7.469, 10.697], [-7.601, -3.429, 10.702], [-7.592, -7.468, 10.7], [-2.149, 0.602, 10.693], [-7.597, 0.605, 10.695], [-13.809, -5.508, 11.196], [-8.361, -1.47, 11.19], [-8.364, -5.505, 11.183], [-13.807, -9.543, 11.194], [-2.913, -1.472, 11.186], [-11.084, -6.605, 11.196], [-5.637, -2.564, 11.19], [-11.085, -2.567, 11.214], [-11.08, -10.636, 11.183], [-5.634, 1.471, 11.185], [-13.443, -6.635, 12.745], [-8.007, -2.581, 12.758], [-8.002, -6.619, 12.725], [-2.548, 1.435, 12.75], [-2.549, -2.586, 12.753], [-10.709, -9.535, 12.75], [-5.263, -5.492, 12.782], [-10.72, -5.49, 12.763], [-5.259, 2.574, 12.758], [-5.266, -1.445, 12.753], [-8.744, -8.693, 13.104], [-8.754, -0.589, 13.089], [-8.752, -4.646, 13.102], [-14.184, -8.696, 13.103], [-3.3, -0.611, 13.094], [-11.492, -7.466, 13.115], [-6.04, -3.415, 13.105], [-11.512, -3.417, 13.148], [-11.487, -11.504, 13.083], [-6.045, 0.611, 13.089], [-12.291, -5.491, 13.548], [-6.851, -1.441, 13.524], [-6.849, -5.458, 13.517], [-12.287, -9.532, 13.531], [-1.397, -1.449, 13.525], [-15.013, -6.632, 13.55], [-9.557, -2.56, 13.62], [-9.566, -6.62, 13.534], [-4.121, 1.443, 13.56], [-4.126, -2.576, 13.546], [-8.82, -0.988, 15.923], [-6.02, -2.814, 15.934], [-7.577, -6.353, 15.801], [-10.088, -4.036, 15.717], [-10.513, -7.893, 15.831], [-11.003, -11.454, 15.896], [-13.415, -5.984, 15.893], [-13.868, -9.587, 15.941], [-3.202, -1.128, 15.954], [-5.94, 0.881, 15.938], [-8.188, 0.818, 18.955], [-5.427, -1.151, 18.984], [-6.073, -4.946, 18.536], [-8.726, -2.828, 18.949], [-9.331, -6.335, 18.977], [-9.815, -9.989, 18.982], [-12.07, -4.324, 18.759], [-12.592, -8.085, 18.831], [-13.079, -11.648, 18.901], [-15.82, -9.642, 18.94], [-1.578, -1.547, 21.638], [-4.301, 0.471, 21.638], [-4.846, -3.16, 21.638], [-7.569, -1.143, 21.638], [-8.114, -4.774, 21.638], [-8.659, -8.406, 21.638], [-10.837, -2.757, 21.638], [-11.382, -6.388, 21.638], [-11.927, -10.02, 21.638], [-14.65, -8.002, 21.638], [-9.566, -1.009, 24.498], [-6.843, -3.026, 24.498], [-7.388, -6.657, 24.498], [-10.111, -4.64, 24.498], [-10.656, -8.271, 24.498], [-11.2, -11.903, 24.498], [-13.379, -6.254, 24.498], [-13.924, -9.885, 24.498], [-3.575, -1.412, 24.498], [-6.298, 0.605, 24.498]]}, "work_of_adhesion_is_capped": "The calculated work to part is larger than the metal's own work of cohesion, so the work of adhesion is the latter. The work to part is the interface's, and a margin of under about 0.1 J/m² doesn't settle which would break first.", "run_times": ["search of a film's placings with PET-MAD (160 atoms): 105 s on 16 vCPUs (AMD EPYC).", "r²SCAN+rVV10 relaxation of a slab, 5 runs (40 to 160 atoms): 71 to 907 s each on 16 vCPUs (AMD EPYC, Intel Xeon)."]}